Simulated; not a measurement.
{"formula": "NaAg4F7", "space_group": "P1", "property": "electric field gradients and quadrupole couplings", "method": {"name": "r²SCAN", "program": "dft", "known_error": "In our tests on 74 crystals, none a known magnet or with a U, 83 quadrupole couplings lay typically 10% from the measured ones, but small ones can be far off, and in four salts with nearly degenerate d orbitals Fe's Mössbauer splittings were mostly 1.6 to 3 times too large."}, "notes": ["The gradients are for atoms at rest. Vzz is the tensor's principal value of largest size. A coupling is the size of eQVzz/h, for the isotope's tabulated quadrupole moment Q (Stone, IAEA, INDC(NDS)-0833, 2021). A site's number counts its element's sites in the structure's order.", "The gradients are those of the magnetic state, whose order, uneven filling of the orbitals or slight distortion can give a site a gradient or an asymmetry that the structure's symmetry forbids. Where it makes a site's atoms differ, the largest is given. An NQR line leaves out the hyperfine field of that order, which would split it.", "The remaining notes are on the crystal's structure and ground state.", "r²SCAN can choose the wrong magnetic order, or give one to a crystal that really has none."], "caution": "The crystal's structure or ground state is in some doubt; see the notes after the results.", "values": {"sites": {"Na": {"Vzz_1e21_V_per_m2": -0.63, "asymmetry": 0.5, "Vzz_axis": "towards a neighbouring F", "isotope": "23Na", "quadrupole_coupling_size_MHz": 1.58, "highest_NQR_line_MHz": 0.822}, "Ag1": {"Vzz_1e21_V_per_m2": -9.75, "asymmetry": 0.25}, "Ag2": {"Vzz_1e21_V_per_m2": -3.93, "asymmetry": 0.46}, "Ag3": {"Vzz_1e21_V_per_m2": 1.2, "asymmetry": 0.42}, "Ag4": {"Vzz_1e21_V_per_m2": -9.25, "asymmetry": 0.15}, "F1": {"Vzz_1e21_V_per_m2": 8.98, "asymmetry": 0.12}, "F2": {"Vzz_1e21_V_per_m2": 11.7, "asymmetry": 0.38}, "F3": {"Vzz_1e21_V_per_m2": 10.9, "asymmetry": 0.19}, "F4": {"Vzz_1e21_V_per_m2": 9.21, "asymmetry": 0.16}, "F5": {"Vzz_1e21_V_per_m2": 8.67, "asymmetry": 0.26}, "F6": {"Vzz_1e21_V_per_m2": 10.2, "asymmetry": 0.25}, "F7": {"Vzz_1e21_V_per_m2": 11.1, "asymmetry": 0.49}}}, "structure": {"cell": {"a": 3.297, "b": 5.636, "c": 9.551, "alpha": 105.62, "beta": 92.38, "gamma": 99.84}, "sites": [["Na", "1a", 0, 0, 0], ["Ag", "1a", -0.1182, 0.7722, 0.5822], ["Ag", "1a", 0.2146, 0.3802, 0.7758], ["Ag", "1a", 0.5242, 0.1667, 0.3782], ["Ag", "1a", 0.7597, 0.5506, 0.1582], ["F", "1a", -0.166, 0.7084, 0.7889], ["F", "1a", 0.0767, 0.2948, 0.2211], ["F", "1a", 0.1706, 0.4575, 0.5283], ["F", "1a", 0.4435, 0.8052, 0.0954], ["F", "1a", 0.5801, 0.268, 0.957], ["F", "1a", 0.5854, 0.0835, 0.6292], ["F", "1a", 0.92, 0.8167, 0.3674]], "relaxed_in": "r²SCAN", "starting_structure": "a calculated one from the Alexandria database"}, "ground_state": {"method": "r²SCAN", "program": "dft", "energy_above_hull_meV_per_atom": 2, "magnetic_order": "antiferromagnetic"}, "notes_on_the_results": {"notes": ["The remaining notes are on the crystal's structure and ground state.", "The crystal's relaxation moved far from the starting structure.", "Without a U, the gap in r²SCAN of a compound with moments on an open d shell can be several times too narrow."]}, "run_times": {"this_property": ["r²SCAN single point with electric field gradients (24 atoms, 140 k-points, spin-polarised): 89 s on 16 vCPUs (Intel Xeon)."]}}